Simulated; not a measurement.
{"formula": "MgAu14Ga", "space_group": "P4/mmm", "property": "plasma frequency and Fermi velocity", "method": {"name": "r²SCAN", "program": "The DFT code and BoltzTraP2 26.3.1", "known_error": "In our tests on 28 metals, its plasma frequencies missed the measured ones by 13% in the median and were mostly too high, most of all in the magnets Fe and FeSn, at 1.7 and 2.6 times the measured."}, "notes": ["BoltzTraP2 interpolated the bands from 3180 irreducible k-points. The sums over the Fermi surface are at 300 K, without spin–orbit coupling. The plasma frequency is Drude's, unscreened. All electrons are taken to have one mean free path λ, which isn't calculated. Correlations that make electrons heavier are left out."], "values": {"plasma_frequency_eV": 6.77, "rms_fermi_velocity_1e5_m_per_s": 10.1, "resistivity_times_mean_free_path_1e-16_ohm_m2": 11.4, "lowest_plasma_frequency_eV": 6.67, "highest_plasma_frequency_eV": 6.82, "resistivity_times_mean_free_path_along_best_axis_1e-16_ohm_m2": 11.3, "resistivity_times_mean_free_path_along_worst_axis_1e-16_ohm_m2": 11.5}, "structure": {"cell": {"a": 5.81, "c": 8.227}, "sites": [["Mg", "1a", 0, 0, 0], ["Au", "1b", 0, 0, 0.5], ["Au", "1d", 0.5, 0.5, 0.5], ["Au", "2e", 0, 0.5, 0.5], ["Au", "2f", 0, 0.5, 0], ["Au", "8r", 0.25, 0.25, 0.2444], ["Ga", "1c", 0.5, 0.5, 0]], "relaxed_in": "r²SCAN", "starting_structure": "a calculated one from the Alexandria database"}, "ground_state": {"method": "r²SCAN", "program": "dft", "energy_above_hull_meV_per_atom": 26, "magnetic_order": "none"}, "notes_on_the_results": {"notes": ["The plasma frequency is 6.82 eV in the ab plane and 6.67 along c, with a root mean square of 6.77. On their own k-mesh, these sums have 0.30 states per eV and atom at the Fermi level.", "The resistivity times λ is 11.3 × 10⁻¹⁶ Ω m² in the ab plane and 11.5 along c, with a harmonic mean of 11.4."]}, "run_times": {"this_property": ["r²SCAN single point with band energies, 18 runs (16 atoms, 150 k-points): from 17 s (bands at 39 k-points) to 1.8 min (bands at 320 k-points) on 16 vCPUs (Intel Xeon), summing to 17 min.", "BoltzTraP2, band interpolation and Boltzmann transport, 5 runs (16 atoms, 8 bands): from 8 s (39 irreducible k-points) to 20 s (1,224 irreducible k-points) on 4 vCPUs (AMD EPYC), summing to 64 s.", "BoltzTraP2, band interpolation and Boltzmann transport (16 atoms, 8 bands, 3,180 irreducible k-points): 59 s on 32 vCPUs (Intel Xeon).", "Together these used 5.2 vCPU-hours."]}}